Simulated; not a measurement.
{"formula": "FrCoVF6", "space_group": "C2/m", "property": "refractive index and optical absorption", "method": {"name": "r²SCAN+U by independent particles, moved to HSE06's gap, without excitons, local fields, phonons or spin–orbit coupling", "program": "dft", "known_error": "We have no test on magnets, and in our tests on 54 other crystals with direct gaps over 1.2 eV, it missed the refractive index measured below the gap by 3% on average."}, "notes": ["The onsets share the error of HSE06's gap. In our tests on 44 magnetic insulators of 3d metals, HSE06 missed the measured gap, mostly an edge of absorption, by 0.7 eV on average, and was usually too wide.", "The remaining notes are on the crystal's structure and ground state.", "Nearly all the compounds of Fr from which the hull is built are copies of like elements' compounds, so a missing competing phase is likelier than usual.", "In our tests on five chlorides and bromides, the gap in r²SCAN with a U was up to 1.5 eV too narrow. We have tested no fluoride, whose gap may be several eV too narrow.", "r²SCAN+U can choose the wrong magnetic order, or give one to a crystal that really has none.", "With a U, an order of the d orbitals can distort a crystal far more than it really does."], "caution": "Some of these results are doubtful; see the notes after them.", "structure": {"cell": {"a": 12.878, "b": 7.361, "c": 7.492, "beta": 125.45}, "sites": [["Fr", "4i", 0.3782, 0, 0.631], ["Co", "4e", 0.25, 0.25, 0], ["V", "2a", 0, 0, 0], ["V", "2c", 0, 0, 0.5], ["F", "4i", 0.0645, 0, 0.3144], ["F", "4i", 0.3233, 0, 0.0681], ["F", "8j", 0.1224, 0.1856, 0.0711], ["F", "8j", 0.1224, 0.1857, 0.6738]], "relaxed_in": "r²SCAN+U (U = 2.3 eV on Co and 1 eV on V)", "starting_structure": "a guess, made by putting other elements into another crystal's structure, with its cell estimated from like compounds, by learned potentials and a fit to DFT's volumes"}, "values": {"refractive_index_at_long_wavelengths": 1.54, "electronic_permittivity": 2.38, "refractive_index_at_589_nm": 1.56, "refractive_index_at_589_nm_by_polarisation": {"along c": 1.54, "perpendicular to the bc plane": 1.56, "along b": 1.57}, "birefringence_at_long_wavelengths": 0.029, "birefringence_at_589_nm": 0.03, "abbe_number": 59, "onset_of_direct_absorption_at_1_per_μm_eV": 4.21, "onset_above_band_gap_eV": 0.78, "onset_of_direct_absorption_at_10_per_μm_eV": 6.95, "direct_absorption_at_589_nm_per_μm": 0, "efficiency_of_an_ideal_solar_cell_0.5_μm_thick_by_direct_absorption_percent": 0.3}, "ground_state": {"method": "r²SCAN+U", "program": "dft", "energy_above_hull_meV_per_atom": 0, "magnetic_order": "ferrimagnetic"}, "notes_on_the_results": {"notes": ["Every transition is moved up by 1.76 eV, which makes the least direct gap 3.42 eV, as in HSE06. That is also its band gap.", "The transition across r²SCAN+U's least direct gap, at Γ, is forbidden or nearly so: its Kane energy 2|p|²/m is under 0.01 eV. No transition at that point up to 3.0 eV higher has a mean Kane energy of 1 eV.", "Direct absorption that is under 1 per μm, but can still matter in a thick piece, begins at the least direct gap of 3.42 eV.", "Some polarisation reaches 1 per μm at 3.70 eV, but from 3.85 to 4.18 eV none does, and only at 4.28 eV do they all. The first polarisation lies at 5° from c and the last at 25° from c, 20° apart. In between, the strongest absorption falls back to 0.00 per μm, at 4.09 eV.", "Up to 10 eV, the mean ε₂, smoothed by 0.1 eV, has peaks of 0.24 at 4.4 eV, 0.45 at 7.0 eV and 0.85 at 8.8 eV.", "The shift exceeds the gap that it corrects, so the strength of the absorption near the edge is uncertain. Where that absorption is strong, the index is uncertain too, even at long wavelengths. In a magnet one shift for all transitions is crude, and those within an ion's own shell, which colour many such crystals, are missing.", "A weaker band lies below the main absorption, and the onset at 1 per μm may be either's.", "The remaining notes are on the crystal's structure and ground state.", "The crystal's relaxation began in space group Imma with 18 atoms in the primitive cell, and didn't keep that symmetry."]}, "run_times": {"this_property": ["HSE06 single point with band energies (18 atoms, 3×3×3 k-mesh, bands at 6 k-points, spin-polarised): 55 s on 32 vCPUs (Intel Xeon).", "r²SCAN+U single point with independent-particle optics, 2 runs (18 atoms, 128 k-points, spin-polarised): 52 s (1 k-point for the optics, 47 empty bands) and 18 min (80 empty bands, k·p interpolation between the k-points) on 16 vCPUs.", "Together these used 5.5 vCPU-hours."]}}